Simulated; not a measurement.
{"formula": "IrGe", "space_group": "Pnma", "property": "relaxed structure and ground state", "method": {"name": "PBEsol", "program": "dft", "in_general": "The crystal is relaxed with density functional theory in a plane-wave PAW code, using PBEsol, a GGA functional, with spin. DFT starts from a learned potential's guess (PET-MAD or PET-OMat) where that lies near the starting structure, and from the starting structure too where the guess goes far. A few collinear magnetic orders are tried wherever a moment survives, and the relaxation keeps the starting symmetry unless such an order lowers it. All this is at 0 K, for perfectly ordered crystals, without zero-point energy, spin–orbit coupling, a Hubbard U or long-range dispersion forces."}, "structure": {"cell": {"a": 5.556, "b": 3.548, "c": 6.259}, "sites": [["Ir", "4c", 0.0046, 0.25, 0.2061], ["Ge", "4c", 0.1908, 0.25, 0.5775]], "relaxed_in": "PBEsol", "starting_structure": "a measured one from the Crystallography Open Database", "before_relaxation": {"space_group": "Pnma", "cell": {"a": 5.611, "b": 3.49, "c": 6.281}, "sites": [["Ir", "4c", 0.01, 0.25, 0.192], ["Ge", "4c", 0.185, 0.25, 0.59]]}}, "values": {"volume_Å3_per_atom": 15.42, "density_g_per_cm3": 14.26, "formation_energy_eV_per_atom": -0.331, "band_gap_eV": 0.0, "magnetic_order": "none"}, "measured": ["Measured at an unlisted temperature: a = 5.611 Å, b = 3.490 Å and c = 6.281 Å (Wyckoff, Crystal Structures, volume 1, 1963; COD 9008933). The relaxed volume is 0.3% larger. In the measured cell, the relaxed fractional coordinates put every atom within 0.10 Å of its measured place."], "notes_on_the_results": {"notes": ["Relaxed IrGe: space group Pnma, 8 atoms in the primitive cell, 15.42 Å³ per atom, 14.26 g/cm³", "Neighbours: Ir has 6 Ge at 2.48 to 2.58 Å and 4 Ir (2 at 2.83 and 2 at 3.13 Å). Ge has 6 Ir at 2.48 to 2.58 Å and 2 Ge at 2.93 Å.", "Formation energy: −0.331 eV per atom, from fcc Ir (space group Fm-3m) and Ge (space group Fd-3m).", "Magnetism: no moments. No lower state came from starting with parallel spins.", "Band gap (PBEsol): none, so it is a metal. The density of states at the Fermi level, averaged over about 0.1 eV, is 0.56 per eV per atom."]}, "run_times": {"this_calculation": ["PBEsol single point, 5 runs (8 atoms): from 6 s (240 k-points, light settings) to 12 s (672 k-points) on 4 vCPUs (AMD EPYC), summing to 42 s.", "PBEsol relaxation (8 atoms, 320 k-points, 6 steps): 14 s on 4 vCPUs (AMD EPYC).", "PBEsol single point with band energies (8 atoms, 360 k-points, bands at 307 k-points): 16 s on 4 vCPUs (AMD EPYC).", "Together these used 4.8 vCPU-minutes."]}}